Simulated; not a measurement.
{"formula": "Y4GeN3", "space_group": "P6_3/mmc", "property": "relaxed structure and formation energy", "method": {"name": "r²SCAN", "program": "dft", "known_error": "On compounds other than oxides and halides in our tests, it missed measured formation enthalpies by 0.06 eV per atom and volumes by 1.6% on average. Its competing phases and elements may have used any of our builds. Put on one zero, their energies agreed within 0.13 meV per atom in nine of ten, but about one magnetic run in fifty ended in another state."}, "notes": ["A learned potential took the relaxation's first steps, and DFT finished it. No distortion of lower symmetry was looked for, except any that an order of spins or orbitals brings, so the crystal may be unstable against one.", "The hull is built from a list of measured and predicted phases of these elements, in the same method. Most of those were relaxed by a learned potential and then loosely by DFT, which in a few left the potential's cell as it was.", "In our tests the cohesive energies of 22 transition metals missed by 0.4 eV per atom on average, and a compound carries its elements' errors in proportion.", "The states at the Fermi level are averaged over about 0.1 eV.", "A label such as Y1 counts that element's sites, in the structure's order.", "The formation energy is relative to hcp Y (ferromagnetic in r²SCAN, unlike the real metal; the moments lower that metal by about 40 meV per Y atom), diamond Ge and N₂ molecules.", "Our list of phases has no other structure of this formula, so none was compared."], "values": {"formation_energy_eV_per_atom": -1.639, "energy_above_hull_meV_per_atom": 75, "cohesive_energy_eV_per_atom": 5.98, "band_gap_eV": 0.0, "states_at_fermi_level_per_eV_per_atom": 0.14, "unenhanced_sommerfeld_coefficient_mJ_per_K2_per_mol_of_atoms": 0.32, "density_g_per_cm3": 5.78, "volume_Å3_per_atom": 16.89, "magnetic_order": "none", "dimensions_of_bonding": 3, "is_polar": false, "nearest_neighbours_Å": {"Y–N": 2.37, "Y–Ge": 3.04}, "neighbours": {"Y1": "3 N at 2.37 Å, 3 Ge at 3.04 Å and 9 Y (3 at 3.41 and 6 at 3.49 Å)", "Y2": "6 N (3 at 2.44 and 3 at 2.52 Å) and 12 Y (3 at 3.40, 3 at 3.41 and 6 at 3.49 Å) [YN₆ octahedron]", "Ge": "6 Y at 3.04 Å", "N1": "6 Y at 2.44 Å", "N2": "6 Y (3 at 2.37 and 3 at 2.52 Å)"}, "shortest_distances_of_other_pairs_Å": {"Ge–Ge": 3.49}, "lowest_mixture_of_other_formulas": [{"formula": "YN", "space_group": "Fm-3m", "share_of_atoms": 0.75, "formation_energy_eV_per_atom": -1.959, "structure_is_from": "the Materials Project"}, {"formula": "YGe", "space_group": "Cmcm", "share_of_atoms": 0.25, "formation_energy_eV_per_atom": -0.977, "structure_is_from": "the Materials Project"}], "energy_above_that_mixture_meV_per_atom": 75}, "structure": {"cell": {"a": 3.49, "c": 25.625}, "sites": [["Y", "4e", 0, 0, 0.1611], ["Y", "4f", "1/3", "2/3", 0.0535], ["Ge", "2c", "1/3", "2/3", 0.25], ["N", "2a", 0, 0, 0], ["N", "4f", "1/3", "2/3", 0.6123]], "relaxed_in": "r²SCAN", "before_relaxation": {"source": "a calculated one from the Open Quantum Materials Database", "space_group": "P6_3/mmc", "cell": {"a": 3.483, "c": 25.662}, "sites": [["Y", "4e", 0, 0, 0.1613], ["Y", "4f", "1/3", "2/3", 0.0537], ["Ge", "2c", "1/3", "2/3", 0.25], ["N", "2a", 0, 0, 0], ["N", "4f", "1/3", "2/3", 0.6124]]}}, "notes_on_the_results": {"notes": ["Through its 3 N, Y1 shares edges with 3 Y, and corners with 9 Y (Y–N–Y 95 to 175°). Through its 6 N, Y2 shares edges with 12 Y, and corners with 6 Y (Y–N–Y 175 to 180°). That count leaves out Ge.", "No lower state came from starting with parallel spins."]}, "run_times": {"relaxation_and_ground_state": ["The learned potential PET-MAD, first guess at the structure, which DFT may not use (16 atoms): 10 s on 4 vCPUs (AMD EPYC).", "r²SCAN single point, 5 runs (16 atoms): from 13 s (200 k-points, light settings) to 23 s (392 k-points) on 4 vCPUs (AMD EPYC), summing to 90 s.", "r²SCAN relaxation (16 atoms, 242 k-points, 6 steps): 13 s on 16 vCPUs (AMD EPYC).", "r²SCAN single point with band energies (16 atoms, 242 k-points, bands at 104 k-points): 13 s on 16 vCPUs (AMD EPYC).", "Together these used 14 vCPU-minutes."]}}